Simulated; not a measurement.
{"formula": "CeS2Cl2", "space_group": "C2/m", "property": "band gap", "method": {"name": "HSE06, without phonons or spin–orbit coupling, but for the values that name the coupling", "program": "dft", "known_error": "In our three tests on gaps that end in an empty f level, HSE06 without spin–orbit coupling lay 0 to 1.1 eV above the measured optical gap."}, "notes": ["HSE06's band edges were sought on its k-mesh, at points where the ground state's bands lie at or near their edges, and where its own levels pointed to a narrower gap. So a place that symmetry doesn't fix is usually taken from those bands, and is only rough.", "Coordinates of k are in the reciprocal axes of the conventional cell."], "values": {"band_gap_eV": 1.58, "gap_type": "indirect", "valence_top_at": "near k = (0.24, 0, −0.24)", "conduction_bottom_at": "zone-boundary point k = (0, 1, 0.5)", "least_direct_gap_eV": 1.63, "least_direct_gap_at": "zone-boundary point k = (0.5, 0.5, −0.5)", "band_gap_with_spin_orbit_eV": 1.5}, "structure": {"cell": {"a": 6.805, "b": 12.858, "c": 6.671, "beta": 112.97}, "sites": [["Ce", "4g", 0, 0.1498, 0], ["S", "4i", 0.1463, 0, 0.3303], ["S", "4i", 0.3237, 0, 0.1447], ["Cl", "8j", 0.271, 0.2974, 0.2502]], "relaxed_in": "r²SCAN+rVV10", "starting_structure": "a calculated one from the Alexandria database"}, "ground_state": {"method": "r²SCAN+rVV10", "program": "dft", "energy_above_hull_meV_per_atom": 82, "band_gap_eV": 0.63, "magnetic_order": "none"}, "notes_on_the_results": {"notes": ["The gap with spin–orbit coupling is HSE06's, less the 0.08 eV that the coupling takes from the gap in r²SCAN on this structure."]}, "run_times": {"this_property": ["HSE06 single point with band energies (10 atoms, 4×4×4 k-mesh, bands at 3 k-points): 2.1 min on 16 vCPUs (Intel Xeon).", "r²SCAN single point, 2 runs (10 atoms): 8 s (36 k-points) and 24 s (135 k-points) on 4 vCPUs (Intel Xeon).", "r²SCAN single point with band energies (10 atoms, 108 k-points, bands at 152 k-points): 10 s on 16 vCPUs (Intel Xeon).", "r²SCAN single point with band energies (10 atoms, 108 k-points, bands at 37 k-points): 26 s on 4 vCPUs (Intel Xeon).", "r²SCAN+SOC single point with band energies (10 atoms, 4×4×4 k-mesh, with a search for the band edges over many further k-points): 18 s on 16 vCPUs (Intel Xeon).", "Together these used 45 vCPU-minutes.", "Of these, the runs added for a study of the band edges with spin–orbit coupling (methods run: r²SCAN, r²SCAN+SOC) used 11 vCPU-minutes.", "A calculation may also rest on runs that weren't added for it."]}}